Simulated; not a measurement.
{"formula": "SrBi2SnO6", "space_group": "R3", "property": "Bader charges", "method": {"name": "r²SCAN, with Bader's analysis of the density", "program": "our DFT code", "known_error": "In our tests on over 100 crystals, our DFT code's and VASP's mean charges of an element differed by 0.01 e in the median, and by about 0.3 e at most, in perchlorates, where our DFT code's match a calculation with all the electrons."}, "notes": ["A Bader charge is not an oxidation state: in a salt it's usually smaller, and in an alloy it also counts how the atoms share the space.", "Our own script averages the atoms' charges, and gives any maximum of the density on a bond between two like atoms of a non-metal or metalloid to those atoms.", "The values leave out spin–orbit coupling.", "The remaining notes are on the crystal's structure and ground state.", "With spin–orbit coupling a gap in r²SCAN is usually too narrow, so it needn't be nearer the real one than the gap without."], "values": {"mean_charges_e": {"Sr": 1.61, "Bi": 1.89, "Sn": 2.5, "O": -1.31}, "mean_basin_volumes_Å3": {"Sr": 16.5, "Bi": 19.9, "Sn": 10.8, "O": 14.9}}, "structure": {"cell": {"a": 6.002, "c": 15.032}, "sites": [["Sr", "3a", 0, 0, 0], ["Bi", "3a", 0, 0, 0.2215], ["Bi", "3a", 0, 0, 0.7227], ["Sn", "3a", 0, 0, 0.5153], ["O", "9b", 0.0041, 0.4045, 0.7881], ["O", "9b", 0.0768, 0.6665, 0.281]], "relaxed_in": "r²SCAN", "starting_structure": "a calculated one from the Alexandria database"}, "ground_state": {"method": "r²SCAN", "program": "our DFT code", "energy_above_hull_meV_per_atom": 87, "magnetic_order": "none"}, "notes_on_the_results": {"notes": ["The remaining notes are on the crystal's structure and ground state.", "Without spin–orbit coupling, a wide gap in r²SCAN of an oxide of Bi is typically within about 10% of the measured edge of absorption."]}, "run_times": {"this_property": ["Our DFT code, r²SCAN single point with Bader charges (10 atoms, 6×6×6 k-mesh): 16 s on 4 vCPUs (AMD EPYC)."]}}